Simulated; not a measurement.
{"formula": "SrAl12O19", "space_group": "P6_3/mmc", "property": "core-level shift in X-ray photoemission", "of": {"line": "O 1s", "reference": "IrO₂, in space group 136"}, "method": {"name": "r²SCAN without spin–orbit coupling, with a core electron taken out of one atom in a supercell of 192 atoms, and the valence electrons relaxed (ΔSCF). Our own script subtracts the reference crystal's result", "program": "VASP 6.6.1, with our DFT code and pydefect 0.10.1 for a charged supercell's images", "known_error": "In our tests on 16 lines of oxides with a gap, 11 shifts were 0.4 to 1.5 eV above the measured ones, by 1.1 on average, and the others, which were Ti's and those of the narrow-gap Bi₂O₂Se, were up to 0.8 below them."}, "notes": ["The hole leaves the supercell charged. The screening part includes a correction of +0.35 eV for its periodic images, with the electrons' permittivity of 3.1 that our DFT code gives in r²SCAN.", "Counted from the valence band's top, as the known error's measurements of such crystals are too, a shift tells as much of that top as of the atom's charge. Counted from the Fermi level, as most spectra are, the line would lie higher by up to that top's real distance from the conduction band. The top is r²SCAN's, whose error differs between kinds of state, so a small shift between two crystals with unlike tops may be the functional's.", "The sites of O are numbered as the structure lists them, and a value without a site is the mean over its atoms.", "A positive shift is a higher binding energy than the reference's. The initial-state part is from the level's depth in the ground state, and the screening part is positive where the hole is screened less well than in the reference. Satellites, vibrations and surfaces are left out.", "The level's depth is from the crystal's own cell, and the screening part from two runs of the supercell with the same settings, with the hole and without. There the hole's atom is a species of its own, and the others may have softer PAW files.", "The reference was calculated at its measured structure.", "The remaining notes are on the crystal's structure and ground state.", "The gap in r²SCAN is typically 20 to 30% too narrow, by our tests."], "structure": {"cell": {"a": 5.572, "c": 21.921}, "sites": [["Sr", "2c", "1/3", "2/3", 0.25], ["Al", "2a", 0, 0, 0], ["Al", "2b", 0, 0, 0.25], ["Al", "4f", "1/3", "2/3", 0.5284], ["Al", "4f", "1/3", "2/3", 0.6906], ["Al", "12k", 0.1682, 0.3364, 0.1088], ["O", "4e", 0, 0, 0.1496], ["O", "4f", "1/3", "2/3", 0.0543], ["O", "6h", 0.8184, 0.6368, 0.25], ["O", "12k", 0.1548, 0.3096, 0.552], ["O", "12k", 0.4976, 0.9952, 0.1482]], "relaxed_in": "r²SCAN", "starting_structure": "a calculated one from the Materials Project"}, "values": {"binding_energy_from_the_valence_band_top_eV": 529.3, "binding_energy_shift_eV": -0.7, "initial_state_part_eV": -3.42, "screening_part_eV": 2.72, "binding_energy_from_the_valence_band_top_by_site_eV": {"O1": 529.34, "O2": 529.87, "O3": 528.43, "O4": 530.1, "O5": 528.73}, "binding_energy_shift_by_site_eV": {"O1": -0.66, "O2": -0.13, "O3": -1.57, "O4": 0.1, "O5": -1.27}, "initial_state_part_by_site_eV": {"O1": -3.41, "O2": -2.76, "O3": -4.16, "O4": -2.64, "O5": -4.06}, "screening_part_by_site_eV": {"O1": 2.76, "O2": 2.63, "O3": 2.59, "O4": 2.74, "O5": 2.79}, "counted_from": "the valence band's top", "reference_counted_from": "the Fermi level"}, "ground_state": {"method": "r²SCAN", "program": "our DFT code", "energy_above_hull_meV_per_atom": 0, "magnetic_order": "none"}, "run_times": {"this_property": ["Our DFT code, r²SCAN DFPT permittivity and Born charges with their ground state (64 atoms, 32 k-points, 32-point k-mesh for the field's response in a reduced basis): 6.3 min on 16 vCPUs (Intel Xeon).", "pydefect, image-charge correction: 2 s on 4 vCPUs (Intel Xeon).", "Its runs, timed or not, include those on its reference."]}}